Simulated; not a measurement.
{"series": "Sharp joins of NiSi and rock-salt TaN", "what_changes": "their faces or their orientation, and with those the strains of the match", "about": "These values are gathered from the members' own records, and the series may have further members that aren't given here. A pair of members is compared in the methods that have both. The methods disagree on it if two put it in opposite orders, each by more than any stated margin, and it's otherwise too close to tell if one is within that margin. Signs are counted likewise. A percentage is null where the mean size is within the margin. Agreement between methods doesn't show that they're right.", "quantities": [{"quantity": "the specific resistance at 300 K, in fΩ m²"}, {"quantity": "the work of adhesion (the least, where several interfaces were parted), in J/m²", "methods_and_checks": ["Plane-wave DFT, at 0 K, with the other methods as single points. Works of adhesion missed our lab check, on 12 similar pairs, nearly all with Cu. Clean cells at 0 K differed from the measurements, most of which were made hot, by 99% of their size on average (10 too high)."], "members": [{"member": "N-terminated rock-salt TaN(111) | NiSi(010)", "note": "10:3 cells of TaN:NiSi, with their closest rows of metal or Si atoms 7° apart and strains of up to 1.7%. At the TaN's face with the upper NiSi, 2 of the outer plane's 10 Ta atoms in a repeat lie 2.1 to 2.2 Å out from their sites, beyond the outer N plane's mean height. Its work is counted to the lower of two forms of the bare TaN, rebuilt or as cut, and so needn't be that of a quick cleavage. No cut within the TaN was tried, and one may be weaker.", "r²SCAN": 1.6, "PBEsol": 1.81, "RPBE": 1.01}, {"member": "Ta-terminated rock-salt TaN(111) | NiSi(010)", "note": "10:3 cells of TaN:NiSi, with their closest rows of metal or Si atoms 7° apart and strains of up to 1.7%. These values are for the TaN's ideal Ta face. The lowest form that we found with N moved out from beneath such a face (2 N, where each plane has 10 sites) is 0.24 J/m² lower in r²SCAN (6% of that interface's work). Parting that form where it has such N takes 3.47 J/m² in r²SCAN, counted to bare TaN that keeps the moved N, and not to the ideal bare face, which mostly lies higher. Some atoms of a conductor's face have also moved by over 1 Å in it.", "r²SCAN": 4.23, "PBEsol": 4.48, "RPBE": 3.61}], "agreement": {"margin": 0.05, "all methods": {"on_each_member's_sign": {"agree": 2, "disagree": 0}, "on_each_pair's_order": {"agree": 1, "disagree": 0}}, "PBEsol against r²SCAN": {"on_each_member's_sign": {"agree": 2, "disagree": 0}, "on_each_pair's_order": {"agree": 1, "disagree": 0}, "mean_difference": 0.23, "mean_absolute_difference_as_percent_of_the_mean_size": 7.9, "mean_absolute_difference_in_changes_between_members_as_percent_of_their_mean_size": 1.5}, "RPBE against r²SCAN": {"on_each_member's_sign": {"agree": 2, "disagree": 0}, "on_each_pair's_order": {"agree": 1, "disagree": 0}, "mean_difference": -0.605, "mean_absolute_difference_as_percent_of_the_mean_size": 20.8, "mean_absolute_difference_in_changes_between_members_as_percent_of_their_mean_size": 1.1}}}]}